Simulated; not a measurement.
{"formula": "Ca3Zn3Te2O12", "space_group": "Ia-3d", "property": "point defect", "of": {"defect": "Li on Zn's site"}, "method": {"name": "r²SCAN supercell at one k-point, searched from several starting structures in PBEsol, corrected for its size, and set against HSE06's band edges", "program": "VASP 6.6.1, with our DFT code for the band edges and the permittivity, and pydefect 0.10.1 for the correction", "known_error": "Twenty-four acceptors' levels were 0.26 eV from measured ones on average, and mostly too deep, and localised holes were up to 0.8 eV too deep; formation energies were 0.5 eV off for Schottky and Frenkel pairs, nearly all in halides, and a like calculation of neutral oxygen vacancies was 0.8 eV off."}, "notes": ["Charges from +1 to −1 were calculated, in a supercell of 80 atoms whose images lie 10.9 Å apart. There, at one mean-value k-point, away from Γ, VASP relaxed nine defect structures with PBEsol, and then, with r²SCAN, the best at each charge that the defect held. A relaxation stops, often at its first step in the second functional, once it is predicted to gain under 4 meV more in the first or 8 meV in the second, and that gain is counted. One that runs out of steps may have up to 50 meV left. The size correction (after Kumagai and Oba) uses a static permittivity of 10.1.", "The remaining notes are on the crystal's structure and ground state.", "The gap in r²SCAN is typically 20 to 30% too narrow, by our tests."], "caution": "Some of these results are doubtful; see the notes after them.", "structure": {"cell": {"a": 12.575}, "sites": [["Ca", "24c", 0.125, 0, 0.25], ["Zn", "24d", 0.375, 0, 0.25], ["Te", "16a", 0, 0, 0], ["O", "96h", 0.0268, 0.0499, 0.6429]], "relaxed_in": "r²SCAN", "starting_structure": "a measured one from the Crystallography Open Database"}, "values": {"host_band_gap_eV": 4.23, "stable_charges": [0, -1], "further_charges_may_be_stable": true, "transition_levels": [{"charges": "0/-1", "above_valence_band_eV": 1.14, "below_conduction_band_eV": 3.09, "kind": "hole localised at the defect"}], "formation_energy_with_fermi_level_at_valence_band_top_eV": {"+1": 1.59, "0": 1.5, "-1": 2.63}, "formation_energy_with_fermi_level_in_mid_gap_eV": 0.52, "growth_for_these_energies": {"favours_the_defect": "most", "chemical_potentials_from_elements_at_0_K_eV": {"Li": -3.04, "Zn": -2.62}, "in_equilibrium_with": ["O₂ gas at 1000 K and 1 bar", "solid Ca₃TeO₆ (structure by analogy)", "solid Ca₅Te₃O₁₄ from the Materials Project", "solid Li₄TeO₅ from the Materials Project"]}, "unpaired_electrons": {"0": 1, "-1": 0}, "capture_of_a_carrier": {"charge_before": 0, "captures": "electron", "zero_phonon_line_eV": 3.09, "relaxation_energy_eV": 1.2, "mean_phonon_energy_meV": 56, "huang_rhys_factor": 21.3, "classical_barrier_to_nonradiative_capture_eV": 0.75, "emission_peak_if_radiative_eV": 1.9, "emission_width_at_300_K_eV": 0.68}}, "ground_state": {"method": "r²SCAN", "program": "our DFT code", "energy_above_hull_meV_per_atom": 0, "magnetic_order": "none"}, "notes_on_the_results": {"notes": ["Aligned by the mean electrostatic potential, HSE06's valence-band top lies 0.88 eV below r²SCAN's, and its conduction-band bottom 0.35 eV above r²SCAN's, whose gap is 3.00 eV with the supercell's settings. These values leave out spin–orbit coupling, which hardly changes the ground state's gap. Unless it is said below, a deep level stays put while those edges move, so its depth changes by that edge's shift.", "At the level (0/−1) the hole is localised on a single O (one with 2 Ca, 1 Li and 1 Te neighbours). Its energy is taken from the orbital that it empties, in the distorted cell with that orbital filled, since r²SCAN would spread it out, and moves with the valence-band top from r²SCAN to HSE06. It isn't known whether the defect can turn positive, since no starting structure put a second hole into the first one's distortion.", "At a charge of −1, it has 4 O at 1.92 Å, where Zn had 4 O at 1.93 Å. At a charge of 0 the defect has the localised hole. 71% of its orbital is on one O, with 14% on another O nearby. The first O's bond to Te, of 1.89 Å, lengthens by 0.07 Å, its bond to Li, of 1.93 Å, lengthens by 0.15 Å, and its 2 bonds to Ca, of 2.38 to 2.52 Å, lengthen by between 0.12 and 0.28 Å.", "At a charge of +1 it or the atoms near it can rearrange, but the best such structure that was found misses being stable by 0.10 eV where it comes nearest: it has 4 O at 1.85 to 2.01 Å, where Zn had 4 O at 1.93 Å, and lies 0.3 Å off the site, and one O atom has moved 1.0 Å off its site, and two O have formed a bond of 1.53 Å.", "At a charge of 0 the defect can capture an electron from the conduction-band bottom, which frees 3.09 eV. The atoms then move, by 2.6 amu^½ Å in mass-weighted distance, and give 1.20 eV to phonons, so the emission peaks at 1.90 eV. Of that relaxation, 0.34 eV is the correction for the cell's size, mostly for the ions' polarisation beyond it. The motion and its forces are only those within the cell. By the forces that set off that motion, the phonons' mean energy is 56 meV, and so the Huang–Rhys factor is 21. That makes the band 0.61 eV wide at half its height in the cold, and 0.68 eV at 300 K. The two states' parabolas cross 0.75 eV up, which is the classical barrier to capture without light. Any error in HSE06's gap passes into these energies. Stiff modes rule the phonons' mean energy, so the Huang–Rhys factor is a lower bound. In our tests in GaN, this method's emission peaks were 0.15 to 0.9 eV too low.", "By this method a hole also traps itself in the perfect crystal, by 0.45 eV, so no more than the rest of its depth binds it to the defect.", "O₂ is taken as no richer than at 1000 K and 1 bar, and all else is at 0 K. With the Fermi level less than 1.60 eV below the conduction-band bottom its energy is below zero, so it would form until it had pushed the Fermi level back.", "Only the nearest neighbours are listed, so longer bonds may be left out. HSE06 often makes so wide a gap too narrow, by a few tenths of an eV or, in the widest, by over 2 eV, so levels may lie further from one edge or both than is given, and one just inside the true gap may be missed. The edges' error also passes into the formation energies of charged states, and of those with a shallow or localised carrier."]}, "run_times": {"this_property": ["Our DFT code, r²SCAN single point (80 atoms, 3×3×3 k-mesh): 11 s on 16 vCPUs (AMD EPYC).", "Our DFT code, HSE06 single point (80 atoms, 2×2×2 k-mesh): 2.8 min on 32 vCPUs (AMD EPYC).", "Our DFT code, r²SCAN single point with band energies (80 atoms, 3×3×3 k-mesh, bands at 4 k-points): 17 s on 16 vCPUs (AMD EPYC).", "Our DFT code, r²SCAN DFPT Γ-point phonons, permittivity and Born charges with their ground state (80 atoms, 3×3×3 k-mesh, further k-points of its own for the field's response): 24 min on 16 vCPUs (Intel Xeon).", "pydefect, finite-size charge corrections, 12 runs: 2 to 3 s each on 4 vCPUs, summing to 28 s.", "Its runs, timed or not, include those on the perfect crystal, and any on an element, but not those behind its hull of competing phases."]}}